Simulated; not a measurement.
{"subject": "A step of wet etching: the Ge–Si bond of GeH(SiH₃)(OH)–SiH₃, attacked in water by NH₂O⁻, with 3 further water molecules", "context": "The cluster is a free molecule that stands for one site of SiGe, with no lattice to hold it. The etchant is met in alkalis with hydroxylamine. Clusters and etchants are crossed systematically, so this needn't be a workable etch, and one step's rate isn't a film's etch rate.", "cluster_smiles": "[OH][GeH:1]([SiH3])[SiH3:2]", "etchant_smiles": "[O-:3]N", "numbered_atoms": "1 is the centre, 2 leaves it, and 3 or an atom like it attacks. Protons on N, O, S and halogens are free to move, so the names are of the starting forms.", "total_charge": -1, "method": {"search": "A learned potential (OrbMol-v2), with a correction for the solvent that we fitted to DFT, searched at random for the complexes, intermediates and saddles, with protons passing directly or by way of the other molecules. It kept only paths on which the named etchant breaks the named bond, though a water may bind the centre too, and which leave the cluster's other bonds whole. So an attack by another of the molecules, on another bond or on a capping group may be faster. Most of that search ran on a quicker network that we taught to copy the potential, which then refined the lowest. All structures are closed shells, so no path by way of radicals, or of the solid's own electrons and holes, was searched.", "structures_and_vibrations": "B3LYP-D4 in PySCF, in a C-PCM continuum of water with SMD's radii (but at least 2 Å for metals), then converged the lowest candidates, followed each saddle downhill to both its ends by relaxations in short steps, and gave the vibrations, by differences of its forces. Its basis is def2-SVP on H to F, and def2-TZVP on heavier atoms without the main groups' f functions, with diffuse functions on N, chalcogens and halogens. Every structure, vibration and energy here is from DFT or beyond. ", "energies": "Final energies are single points by PySCF, in the def2-TZVPD basis with density fitting, in SMD's continuum of water at 25 °C, with SMD18's radii for Br and I and at least 2 Å for each metal. Elements past Kr have def2's scalar-relativistic core potentials, and there is no other relativity, no spin–orbit coupling and no counterpoise correction. The second continuum is C-PCM, with 1.2 times the van der Waals radii (1.32 Å for H, and at least 2.4 Å for metals) and no surface tensions. The values in a vacuum are on the same structures. There most ions with two or more negative charges don't bind their last electrons, which only the basis holds in. CCSD(T) is a composite estimate of its basis limit in a vacuum, with ωB97M-V's solvation energy added: Hartree–Fock in quadruple zeta, MP2's correlation extrapolated from triple and quadruple zeta (both by PySCF), and Psi4's DLPNO-CCSD(T) less its local MP2 in triple zeta, with its normal cut-offs, but for a tight one on pairs and looser ones on triples. The bases are jun-cc-pV(n+d)Z for H, B to F and Al to Cl, cc-pwCVnZ for the d block, and aug-cc-pwCVnZ less its highest diffuse shell for the heavier p block, with core potentials from Cu on. The d block's outer cores and the heavier p block's d shells are correlated, and other cores are frozen. On 14 small reactions of ours, the local approximation was 0.014 eV (0.6% of their mean size) from canonical CCSD(T) on average, and at most 0.04 eV (3%), and bound every complex a little too weakly.", "charges_and_bond_orders": "Charges, Wiberg's bond orders (both in intrinsic atomic orbitals) and frontier levels are ωB97M-V's in SMD. Atoms are numbered by their lines in that point's own structure, and angles are in degrees.", "free_energies": "A free energy adds to each method's energy the zero-point and thermal terms of a rigid rotor and harmonic oscillator, with Grimme's free-rotor entropy for soft modes, at 1 mol/L. Each state is the lowest arrangement that was found for it, with no symmetry number or entropy of conformers, so values are for one bond. Changes of conformer and of hydrogen bonds, the moves of protons away from an intermediate's centre or within the reactants' and products' complexes, and a metal's uptake of water are all taken to be fast.", "barriers_and_rates": "The barrier is the largest rise in free energy along the path, from the separate reactants, their complex, or any intermediate that is reached before that rise's top. B3LYP-D4, with estimated thermal terms, judges which minima off the path are so reached. But where such a minimum seemed deep enough to raise the barrier, and its way in lay within about 30 kJ/mol of that top, ωB97M-V at 25 °C settles it for all methods. Every method's barrier is along the path that is lowest by ωB97M-V, which needn't be its own lowest. Rates are Eyring's, with no tunnelling or recrossing. The continuum is that of pure water at 25 °C at every temperature, which is a rough stand-in for a hot or concentrated bath, and its own entropy is counted in the energy. Bringing molecules together costs a gas's entropy here, so a barrier from the separate reactants probably grows too fast with temperature, by roughly 15 kJ/mol in 100 K, and these rates give no reliable activation energy."}, "known_errors": "These calculations missed their check against measurements, in every method. On 31 measured rates of molecules in water, ωB97M-V's barriers are 13 kJ/mol (17%) off on average, which is over a hundredfold in rate. It orders 49 of 53 clearly different pairs of molecules' rates rightly, but its differences are about as far off as the measured ones are large. Against 19 etch rates of Si, Ge and their compounds, each taken as one site's barrier, it's 27 kJ/mol (30%) off, and orders only 16 of 21 clear pairs rightly, so it doesn't predict selectivities. Its 22 activation energies are 30 kJ/mol (51%) too low on average. No molecule tested an oxidation, fluoride's attack on Si, or any bond of Si or Ge but Si–O, and nothing tested HfO₂, ZrO₂, a low-k film or any III–V compound but AlN. For bonds of Ge, ωB97M-V rightly makes SiGe slower than Si in TMAH, but with a barrier 40 kJ/mol (46%) too high. That of Ge in H₂O₂ is 57 (83%) too high, which wrongly makes it slower than Si there, though it really etches far faster. In our own tests, three new searches in place of the one, with an earlier and less thorough way of following them up, moved 102 barriers by 4 kJ/mol (6%) on average, 13 of them by over 10, and by at most 26. Converging and vibrating the structures again in a triple-zeta basis on every atom moved 21 smaller cases' barriers by 1.2 kJ/mol (1.4%) on average, and by at most 4. The forces leave out the grid's response. Adding it, on a finer grid, moved 34 structures' free energies by 0.3 kJ/mol on average (0.4% of a typical barrier), and by at most 3.", "separate_reactants": {"about": "The zero of every level is the cluster alone at 1 mol/L, and the etchant together with its waters at 1 mol/L, each in the continuum. The etchant's waters are arranged as in a further search, for forms with fewer hydrogen bonds, whose softer vibrations lower the free energy. ", "cluster": {"centre": "Ge2", "centre's_charge": 0.5, "centre's_neighbours": [{"atoms": "Ge2–Si4", "group": "SiH₃, which leaves", "length_ang": 2.402, "bond_order": 0.96, "charge": 0.42}, {"atoms": "Ge2–O1", "group": "OH", "length_ang": 1.845, "bond_order": 0.73, "charge": -0.89, "hydrogen_bonds_accepted": 0, "angle_from_the_leaving_atom": 108}, {"atoms": "Ge2–Si3", "group": "SiH₃", "length_ang": 2.402, "bond_order": 0.96, "charge": 0.42, "angle_from_the_leaving_atom": 115}, {"atoms": "Ge2–H6", "group": "H", "length_ang": 1.542, "bond_order": 0.95, "charge": -0.08, "angle_from_the_leaving_atom": 112}], "highest_filled_eV": -9.269, "lowest_empty_eV": 0.856}, "etchant_with_its_waters": {"molecules": "H₂NO⁻ + 3 H₂O", "highest_filled_eV": -8.154, "imaginary_modes_counted_as_real_per_cm": ["20i"]}}, "mechanism": "direct: no adduct of the new group was found to lie on the path", "lowest_path_found": [{"point": "the reactants' complex", "molecules": "GeSi₂H₇O⁻ + H₃NO + 3 H₂O", "free_energy_at_25_C_kJ_per_mol": {"ωB97M-V": 10.9, "PBE0-D3(BJ)": 4.7, "r²SCAN-D4": 3.8, "LC-ωPBE-D3(BJ)": 10.2, "ωB97M-V in C-PCM": 5.7}, "energy_without_thermal_terms_by_ωB97M-V_kJ_per_mol": -56.7, "centre": "Ge2", "centre's_charge": 0.49, "centre's_neighbours": [{"atoms": "Ge2–Si4", "group": "SiH₃, which leaves", "length_ang": 2.405, "bond_order": 0.96, "charge": 0.38}, {"atoms": "Ge2–O1", "group": "O", "length_ang": 1.788, "bond_order": 0.86, "charge": -0.95, "hydrogen_bonds_accepted": 3, "angle_from_the_leaving_atom": 109}, {"atoms": "Ge2–Si3", "group": "SiH₃", "length_ang": 2.406, "bond_order": 0.96, "charge": 0.38, "angle_from_the_leaving_atom": 111}, {"atoms": "Ge2–H11", "group": "H", "length_ang": 1.558, "bond_order": 0.91, "charge": -0.12, "angle_from_the_leaving_atom": 109}], "imaginary_modes_counted_as_real_per_cm": ["7i"]}, {"point": "held point 1", "what": "No lower saddle was found for this part, in which Ge2–O5 forms and Ge2–Si4 breaks. In its place this is the structure relaxed with Ge2–Si4 held apart, from which DFT falls to the bonded side when it's let go.", "force_left_on_that_bond_eV_per_ang": 0.11, "free_energy_at_25_C_kJ_per_mol": {"ωB97M-V": 89.7, "PBE0-D3(BJ)": 95.4, "r²SCAN-D4": 96.0, "LC-ωPBE-D3(BJ)": 107.1, "ωB97M-V in C-PCM": 85.3}, "energy_without_thermal_terms_by_ωB97M-V_kJ_per_mol": 23.0, "centre": "Ge2", "centre's_charge": 0.97, "centre's_neighbours": [{"atoms": "Ge2–Si4", "group": "SiH₃, which leaves", "length_ang": 3.906, "bond_order": 0.05, "charge": -0.33}, {"atoms": "Ge2–O1", "group": "OH", "length_ang": 1.811, "bond_order": 0.78, "charge": -0.91, "hydrogen_bonds_accepted": 0, "angle_from_the_leaving_atom": 173}, {"atoms": "Ge2–Si3", "group": "SiH₃", "length_ang": 2.398, "bond_order": 0.94, "charge": 0.39, "angle_from_the_leaving_atom": 65}, {"atoms": "Ge2–O5", "group": "O(N)", "length_ang": 1.855, "bond_order": 0.66, "charge": -0.59, "hydrogen_bonds_accepted": 1, "angle_from_the_leaving_atom": 73}, {"atoms": "Ge2–H11", "group": "H", "length_ang": 1.534, "bond_order": 0.93, "charge": -0.09, "angle_from_the_leaving_atom": 83}]}, {"point": "intermediate 1", "what": "an intermediate with the bond broken and a new group on the centre", "molecules": "GeSiH₇NO₂ + SiH₃⁻ + 3 H₂O", "free_energy_at_25_C_kJ_per_mol": {"ωB97M-V": 77.7, "PBE0-D3(BJ)": 79.8, "r²SCAN-D4": 78.7, "LC-ωPBE-D3(BJ)": 92.8, "ωB97M-V in C-PCM": 71.4}, "energy_without_thermal_terms_by_ωB97M-V_kJ_per_mol": 7.2, "centre": "Ge2", "centre's_charge": 0.99, "centre's_neighbours": [{"atoms": "Ge2–Si4", "group": "SiH₃, which leaves", "length_ang": 4.255, "bond_order": 0, "charge": -0.28}, {"atoms": "Ge2–O1", "group": "OH", "length_ang": 1.81, "bond_order": 0.77, "charge": -0.85, "hydrogen_bonds_accepted": 1, "angle_from_the_leaving_atom": 48}, {"atoms": "Ge2–Si3", "group": "SiH₃", "length_ang": 2.399, "bond_order": 0.94, "charge": 0.4, "angle_from_the_leaving_atom": 64}, {"atoms": "Ge2–O5", "group": "O(N)", "length_ang": 1.841, "bond_order": 0.69, "charge": -0.62, "hydrogen_bonds_accepted": 0, "angle_from_the_leaving_atom": 123}, {"atoms": "Ge2–H11", "group": "H", "length_ang": 1.536, "bond_order": 0.92, "charge": -0.09, "angle_from_the_leaving_atom": 133}]}, {"point": "saddle 1", "what": "Between the two ends of its descents, H10 moves from O1 to Si4.", "unstable_mode_per_cm": "1119i", "that_mode_mostly_changes": ["O1–H10", "Si4–H10"], "free_energy_at_25_C_kJ_per_mol": {"ωB97M-V": 90.0, "PBE0-D3(BJ)": 90.8, "r²SCAN-D4": 78.9, "LC-ωPBE-D3(BJ)": 103.8, "ωB97M-V in C-PCM": 83.7}, "energy_without_thermal_terms_by_ωB97M-V_kJ_per_mol": 33.6, "centre": "Ge2", "centre's_charge": 0.97, "centre's_neighbours": [{"atoms": "Ge2–Si4", "group": "SiH₃, which leaves", "length_ang": 4.139, "bond_order": 0, "charge": -0.02}, {"atoms": "Ge2–O1", "group": "OH", "length_ang": 1.785, "bond_order": 0.83, "charge": -0.89, "hydrogen_bonds_accepted": 2, "angle_from_the_leaving_atom": 43}, {"atoms": "Ge2–Si3", "group": "SiH₃", "length_ang": 2.397, "bond_order": 0.94, "charge": 0.39, "angle_from_the_leaving_atom": 139}, {"atoms": "Ge2–O5", "group": "O(N)", "length_ang": 1.85, "bond_order": 0.67, "charge": -0.63, "hydrogen_bonds_accepted": 0, "angle_from_the_leaving_atom": 111}, {"atoms": "Ge2–H11", "group": "H", "length_ang": 1.542, "bond_order": 0.92, "charge": -0.1, "angle_from_the_leaving_atom": 67}], "other_changing_bonds": [{"atoms": "O1–H10", "length_ang": 1.218, "bond_order": 0.41}, {"atoms": "Si4–H10", "length_ang": 1.856, "bond_order": 0.53}], "other_imaginary_modes_counted_as_real_per_cm": ["44i"]}, {"point": "the products' complex", "molecules": "GeSiH₆NO₂⁻ + SiH₄ + 3 H₂O", "free_energy_at_25_C_kJ_per_mol": {"ωB97M-V": -1.5, "PBE0-D3(BJ)": 14.4, "r²SCAN-D4": 0.1, "LC-ωPBE-D3(BJ)": 7.4, "ωB97M-V in C-PCM": 1.8}, "energy_without_thermal_terms_by_ωB97M-V_kJ_per_mol": -62.6, "centre": "Ge2", "centre's_charge": 0.98, "centre's_neighbours": [{"atoms": "Ge2–Si4", "group": "SiH₄, which leaves", "length_ang": 4.111, "bond_order": 0, "charge": 0.58}, {"atoms": "Ge2–O1", "group": "O", "length_ang": 1.748, "bond_order": 0.96, "charge": -1.02, "hydrogen_bonds_accepted": 2}, {"atoms": "Ge2–Si3", "group": "SiH₃", "length_ang": 2.412, "bond_order": 0.92, "charge": 0.34}, {"atoms": "Ge2–O5", "group": "O(N)", "length_ang": 1.868, "bond_order": 0.64, "charge": -0.64, "hydrogen_bonds_accepted": 0}, {"atoms": "Ge2–H11", "group": "H", "length_ang": 1.551, "bond_order": 0.89, "charge": -0.13}]}], "barrier": {"at_25_C_kJ_per_mol": {"ωB97M-V": 90.0, "PBE0-D3(BJ)": 95.4, "r²SCAN-D4": 96.0, "LC-ωPBE-D3(BJ)": 107.1, "ωB97M-V in C-PCM": 85.3}, "range_over_the_methods_kJ_per_mol": 21.8, "that_range_as_percent_of_ωB97M-V's_barrier": 24, "by_ωB97M-V_it_runs": "from the separate reactants to saddle 1", "its_parts_by_ωB97M-V_kJ_per_mol": {"energy_in_a_vacuum": -27.5, "the_continuum": 61.0, "zero_point_energy": -1.0, "thermal_enthalpy": -2.1, "minus_T_times_entropy": 59.5}, "the_same_rise_by_the_structures'_B3LYP-D4_kJ_per_mol": 96.0}, "rates": [{"celsius": 25, "barrier_by_ωB97M-V_kJ_per_mol": 90.0, "log10_of_the_rate_per_second_with_1_mol_per_L_of_etchant": {"ωB97M-V": -3.0, "PBE0-D3(BJ)": -3.9, "r²SCAN-D4": -4.0, "LC-ωPBE-D3(BJ)": -6.0, "ωB97M-V in C-PCM": -2.1}, "log10_of_the_dilute_rate_constant_from_the_separate_reactants_by_ωB97M-V_L_per_mol_s": -3.0}, {"celsius": 80, "barrier_by_ωB97M-V_kJ_per_mol": 100.9, "log10_of_the_rate_per_second_with_1_mol_per_L_of_etchant": {"ωB97M-V": -2.1, "PBE0-D3(BJ)": -2.8, "r²SCAN-D4": -2.9, "LC-ωPBE-D3(BJ)": -4.6, "ωB97M-V in C-PCM": -1.3}}], "another_path": {"mechanism": "associative: the centre takes a new group, and the bond breaks afterwards", "points": ["the reactants' complex", {"point": "held point 2", "what": "No lower saddle was found for this part, in which Ge2–O5 forms. In its place this is the structure relaxed with Ge2–N6 held apart, from which DFT falls to this part's other end when it's let go. But that descent doesn't close the held bond, and stops with those atoms still 3.13 Å apart.", "force_left_on_that_bond_eV_per_ang": 0.09, "free_energy_at_25_C_kJ_per_mol": {"ωB97M-V": 29.0, "PBE0-D3(BJ)": 32.1, "r²SCAN-D4": 28.8, "LC-ωPBE-D3(BJ)": 32.8, "ωB97M-V in C-PCM": 34.0}, "energy_without_thermal_terms_by_ωB97M-V_kJ_per_mol": -38.7, "centre": "Ge2", "centre's_charge": 0.48, "centre's_neighbours": [{"atoms": "Ge2–Si4", "group": "SiH₃, which leaves", "length_ang": 2.394, "bond_order": 0.98, "charge": 0.43}, {"atoms": "Ge2–O1", "group": "OH", "length_ang": 1.859, "bond_order": 0.71, "charge": -0.9, "hydrogen_bonds_accepted": 0, "angle_from_the_leaving_atom": 100}, {"atoms": "Ge2–Si3", "group": "SiH₃", "length_ang": 2.388, "bond_order": 0.96, "charge": 0.44, "angle_from_the_leaving_atom": 118}, {"atoms": "Ge2–N6", "group": "NH₂(O)", "length_ang": 4.307, "bond_order": 0, "charge": -0.44, "hydrogen_bonds_accepted": 1, "angle_from_the_leaving_atom": 94}, {"atoms": "Ge2–H11", "group": "H", "length_ang": 1.549, "bond_order": 0.93, "charge": -0.1, "angle_from_the_leaving_atom": 112}]}, {"point": "intermediate 2", "what": "an adduct", "molecules": "GeSi₂H₁₀NO₂⁻ + 3 H₂O", "free_energy_at_25_C_kJ_per_mol": {"ωB97M-V": 14.7, "PBE0-D3(BJ)": 18.9, "r²SCAN-D4": 13.9, "LC-ωPBE-D3(BJ)": 21.2, "ωB97M-V in C-PCM": 16.7}, "energy_without_thermal_terms_by_ωB97M-V_kJ_per_mol": -56.8, "centre": "Ge2", "centre's_charge": 0.5, "centre's_neighbours": [{"atoms": "Ge2–Si4", "group": "SiH₃, which leaves", "length_ang": 2.396, "bond_order": 0.96, "charge": 0.39}, {"atoms": "Ge2–O1", "group": "OH", "length_ang": 1.947, "bond_order": 0.55, "charge": -0.97, "hydrogen_bonds_accepted": 0, "angle_from_the_leaving_atom": 97}, {"atoms": "Ge2–Si3", "group": "SiH₃", "length_ang": 2.391, "bond_order": 0.96, "charge": 0.4, "angle_from_the_leaving_atom": 117}, {"atoms": "Ge2–O5", "group": "O(N)", "length_ang": 2.258, "bond_order": 0.28, "charge": -0.61, "hydrogen_bonds_accepted": 2, "angle_from_the_leaving_atom": 86}, {"atoms": "Ge2–H11", "group": "H", "length_ang": 1.543, "bond_order": 0.93, "charge": -0.1, "angle_from_the_leaving_atom": 121}]}, {"point": "held point 3", "what": "No lower saddle was found for this part, in which Ge2–Si4 breaks. In its place this is the structure relaxed with Ge2–Si4 held apart, from which DFT falls to the bonded side when it's let go.", "force_left_on_that_bond_eV_per_ang": 0.11, "free_energy_at_25_C_kJ_per_mol": {"ωB97M-V": 90.4, "PBE0-D3(BJ)": 95.6, "r²SCAN-D4": 96.4, "LC-ωPBE-D3(BJ)": 107.9, "ωB97M-V in C-PCM": 83.5}, "energy_without_thermal_terms_by_ωB97M-V_kJ_per_mol": 25.7, "centre": "Ge2", "centre's_charge": 0.96, "centre's_neighbours": [{"atoms": "Ge2–Si4", "group": "SiH₃, which leaves", "length_ang": 3.906, "bond_order": 0.06, "charge": -0.33}, {"atoms": "Ge2–O1", "group": "OH", "length_ang": 1.824, "bond_order": 0.74, "charge": -0.86, "hydrogen_bonds_accepted": 1, "angle_from_the_leaving_atom": 174}, {"atoms": "Ge2–Si3", "group": "SiH₃", "length_ang": 2.397, "bond_order": 0.94, "charge": 0.4, "angle_from_the_leaving_atom": 65}, {"atoms": "Ge2–O5", "group": "O(N)", "length_ang": 1.843, "bond_order": 0.69, "charge": -0.62, "hydrogen_bonds_accepted": 0, "angle_from_the_leaving_atom": 75}, {"atoms": "Ge2–H11", "group": "H", "length_ang": 1.534, "bond_order": 0.93, "charge": -0.09, "angle_from_the_leaving_atom": 84}]}, "intermediate 1", "saddle 1", "the products' complex"], "barrier_at_25_C_kJ_per_mol": {"ωB97M-V": 90.4, "PBE0-D3(BJ)": 95.6, "r²SCAN-D4": 96.4, "LC-ωPBE-D3(BJ)": 107.9, "ωB97M-V in C-PCM": 83.7}}, "net_reaction": {"about": "That bond's reaction with the neutral reagent, between separate molecules in the continuum with no explicit water, each at 1 mol/L but for water, which is pure. Against eight measured equilibria, ωB97M-V's net reactions are 28 kJ/mol (109%) too favourable for the four in which HF replaces a borate's OH, and 6 (47%) off on average for the rest.", "smiles": "NO + [OH][GeH]([SiH3])[SiH3] >> N[O][GeH]([OH])[SiH3] + [SiH4]", "free_energy_at_25_C_kJ_per_mol": {"ωB97M-V": -26.1, "PBE0-D3(BJ)": -8.4, "r²SCAN-D4": -22.5, "LC-ωPBE-D3(BJ)": -16.0, "CCSD(T)": -21.2, "ωB97M-V in C-PCM": -26.0}, "energy_without_thermal_terms_by_ωB97M-V_kJ_per_mol": -22.7}, "other_saddles_or_held_points": {"about": "These are the structures' own B3LYP-D4 energies, with no thermal terms, above the reactants' complex. None is on the paths above.", "list": [{"between": ["the reactants' complex", "an adduct"], "is_a_saddle": true, "energy_kJ_per_mol": 41.4, "changing_bonds_ang": ["Ge–O 2.50", "O–H 1.16", "O–H 1.27"]}, {"between": ["intermediate 1", "a side reaction's product"], "is_a_saddle": true, "energy_kJ_per_mol": 99.5, "changing_bonds_ang": ["Ge–Si 3.67"]}]}, "starts_in_the_search": 8337, "series": ["Ge(SiH₃)–SiH₃, with H or OH on the centre, in which what changes is the number of OH groups on the centre", "GeH(SiH₃)(OH)–SiH₃ with each etchant"], "structures_ang": {"the separate cluster": ["O -0.062 -1.923 1.148", "Ge 0.509 -0.267 0.570", "Si -1.205 1.333 1.089", "Si 1.058 -0.444 -1.761", "H -0.868 -2.200 0.685", "H 1.766 -0.060 1.440", "H -2.443 0.994 0.341", "H -0.759 2.695 0.695", "H -1.500 1.316 2.546", "H -0.163 -0.792 -2.533", "H 1.589 0.853 -2.253", "H 2.079 -1.503 -1.968"], "the reactants' complex": ["O -0.812 -0.283 -0.799", "Ge -0.252 1.403 -0.594", "Si 2.144 1.524 -0.771", "Si -1.001 2.219 1.541", "O -1.140 -1.358 1.506", "N 0.169 -1.569 2.038", "O 2.116 -2.315 0.136", "O -3.245 -0.524 -1.739", "O 0.688 -1.819 -2.233", "H -0.989 -0.962 0.573", "H -0.881 2.281 -1.716", "H 2.794 0.906 0.414", "H 2.580 2.947 -0.841", "H 2.637 0.829 -1.990", "H -0.284 1.533 2.650", "H -0.744 3.680 1.668", "H -2.460 1.989 1.718", "H 0.082 -2.390 2.644", "H 0.362 -0.782 2.670", "H 1.439 -2.005 0.796", "H 1.686 -2.167 -0.736", "H -3.833 -0.286 -1.008", "H -2.312 -0.412 -1.364", "H 1.168 -1.256 -2.857", "H 0.087 -1.182 -1.707"], "held point 1": ["O 1.294 2.026 1.545", "Ge -0.122 1.029 1.012", "Si -0.778 1.529 -1.239", "Si -2.897 -1.314 -0.427", "O 0.474 -0.712 1.245", "N 0.686 -1.464 0.039", "O 3.015 2.195 -0.597", "O 2.542 -0.286 -1.594", "O -0.896 -2.222 3.070", "H 1.942 2.138 0.806", "H -1.120 1.184 2.167", "H -0.366 0.488 -2.202", "H -2.241 1.760 -1.278", "H -0.096 2.805 -1.602", "H -3.942 -0.484 0.323", "H -3.476 -2.682 -0.049", "H -3.573 -1.220 -1.798", "H -0.272 -1.660 -0.319", "H 1.056 -2.359 0.374", "H 2.842 1.308 -1.008", "H 2.655 2.837 -1.227", "H 1.835 -0.727 -1.026", "H 2.154 -0.235 -2.480", "H -0.311 -2.277 3.840", "H -0.406 -1.656 2.426"], "intermediate 1": ["O -0.873 -0.342 1.459", "Ge -0.768 1.465 1.419", "Si -1.579 2.388 -0.641", "Si -2.171 -1.349 -1.449", "O 1.013 1.866 1.658", "N 1.856 1.481 0.562", "O 1.170 -0.455 -1.354", "O 2.584 -2.429 -0.133", "O 1.416 -1.696 2.328", "H -1.123 -0.697 0.554", "H -1.327 1.968 2.758", "H -0.667 2.053 -1.757", "H -2.946 1.881 -0.904", "H -1.624 3.863 -0.465", "H -2.305 -0.727 -2.833", "H -3.619 -1.172 -1.008", "H -2.262 -2.811 -1.869", "H 2.655 1.013 1.002", "H 2.224 2.357 0.177", "H 0.215 -0.677 -1.240", "H 1.338 0.268 -0.689", "H 2.061 -1.757 -0.645", "H 2.269 -3.288 -0.450", "H 0.616 -1.210 2.025", "H 1.845 -1.995 1.496"], "saddle 1": ["O -0.024 -0.157 -0.903", "Ge 0.341 -1.345 0.378", "Si -1.538 -1.731 1.815", "Si 1.125 -0.885 -3.659", "O 1.734 -0.688 1.403", "N 1.350 0.396 2.266", "O 1.085 2.360 -0.615", "O -0.721 2.291 1.739", "O -2.219 1.307 -0.450", "H 0.427 -0.455 -1.994", "H 1.032 -2.574 -0.247", "H -2.639 -2.313 1.006", "H -1.145 -2.695 2.874", "H -1.998 -0.469 2.439", "H 0.893 0.094 -4.791", "H 0.655 -2.172 -4.305", "H 2.626 -1.062 -3.750", "H 2.109 1.078 2.177", "H 1.424 0.027 3.220", "H 0.585 2.642 0.173", "H 0.753 1.439 -0.752", "H -1.339 1.936 1.064", "H -0.096 1.548 1.928", "H -1.450 0.717 -0.688", "H -2.972 0.711 -0.329"], "the products' complex": ["O -0.300 0.139 -1.348", "Ge -0.957 -1.054 -0.253", "Si 0.295 -1.363 1.785", "Si 2.850 -1.930 -1.530", "O -2.671 -0.520 0.263", "N -2.677 0.701 1.016", "O -1.823 2.208 -1.953", "O -0.400 2.266 1.710", "O 1.417 1.791 -0.366", "H 0.775 1.098 -0.761", "H -1.355 -2.366 -0.977", "H 1.578 -0.617 1.754", "H 0.597 -2.809 1.963", "H -0.503 -0.909 2.954", "H 2.403 -1.574 -2.898", "H 4.021 -2.839 -1.613", "H 1.751 -2.622 -0.813", "H -3.212 0.493 1.865", "H -3.257 1.351 0.475", "H -1.806 2.764 -1.160", "H -1.264 1.405 -1.707", "H -1.156 1.683 1.446", "H 0.279 2.128 1.012", "H 3.229 -0.704 -0.789", "H 2.186 1.280 -0.073"], "held point 2": ["O 0.369 -3.174 -2.227", "Ge 0.570 -1.751 -1.047", "Si -0.196 0.237 -2.125", "Si -0.681 -2.591 0.813", "O 0.432 0.886 0.604", "N 0.835 2.256 0.510", "O -1.528 3.575 0.892", "O 2.352 -0.259 1.910", "O -2.033 0.781 1.317", "H 0.768 -2.975 -3.088", "H 2.089 -1.692 -0.746", "H 0.824 1.315 -2.155", "H -0.449 -0.124 -3.556", "H -1.487 0.727 -1.589", "H -0.365 -1.875 2.070", "H -2.136 -2.477 0.534", "H -0.352 -4.031 0.985", "H 1.582 2.405 1.199", "H 1.292 2.376 -0.403", "H -0.602 3.211 0.731", "H -2.513 0.416 0.561", "H -1.046 0.810 1.017", "H 1.581 0.150 1.380", "H 2.706 -0.944 1.325", "H -2.013 2.748 1.087"], "intermediate 2": ["O 1.080 -2.653 -2.350", "Ge 0.627 -1.213 -1.120", "Si -0.934 0.045 -2.423", "Si -0.284 -2.579 0.625", "O 0.345 0.513 0.309", "N 1.154 1.648 0.022", "O -0.012 3.430 1.782", "O 1.122 -0.042 2.788", "O -1.977 1.347 1.240", "H 0.293 -3.161 -2.597", "H 2.098 -0.749 -1.066", "H -0.536 1.477 -2.514", "H -1.086 -0.467 -3.813", "H -2.272 -0.009 -1.774", "H -1.287 -1.864 1.454", "H -0.956 -3.760 0.014", "H 0.784 -3.093 1.525", "H 2.134 1.339 0.043", "H 0.980 1.917 -0.954", "H 0.537 2.875 1.155", "H -2.545 1.549 0.483", "H -1.118 1.008 0.837", "H 0.824 0.140 1.848", "H 1.881 -0.635 2.696", "H -0.853 2.934 1.789"], "held point 3": ["O 0.841 1.765 1.424", "Ge -0.564 0.734 0.887", "Si -1.127 1.164 -1.403", "Si -3.321 -1.613 -0.581", "O 0.025 -0.980 1.222", "N 0.266 -1.784 0.055", "O 2.692 1.801 -0.584", "O 2.169 -0.671 -1.561", "O 2.053 0.846 3.704", "H 1.540 1.821 0.722", "H -1.594 0.968 2.000", "H -0.714 0.072 -2.307", "H -2.581 1.428 -1.499", "H -0.399 2.405 -1.795", "H -3.802 -1.650 -2.035", "H -4.452 -0.723 -0.060", "H -3.956 -2.944 -0.162", "H -0.679 -1.998 -0.320", "H 0.624 -2.664 0.439", "H 3.601 1.780 -0.248", "H 2.535 0.895 -0.962", "H 1.442 -1.095 -1.003", "H 1.797 -0.609 -2.453", "H 1.617 1.172 2.878", "H 1.987 -0.119 3.644"]}, "run_times": ["search by a learned potential (OrbMol-v2) plus a model of solvation (25 atoms): 919 s on 32 vCPUs (AMD EPYC).", "convergence of saddles, with the descents to their ends, by B3LYP-D4 in C-PCM water, in PySCF, 8 runs (25 atoms): 61 to 1,285 s each on 8 vCPUs (AMD EPYC, Intel Xeon).", "relaxation of the lowest candidates by B3LYP-D4 in C-PCM water, in PySCF, 4 runs (25 atoms): 359 to 584 s each on 8 vCPUs (AMD EPYC, Intel Xeon).", "vibrations by B3LYP-D4 in C-PCM water, in PySCF, 8 runs (25 atoms): 671 to 947 s each on 16 vCPUs (AMD EPYC, Intel Xeon).", "def2-TZVPD single points in PySCF, in four functionals in SMD water, and in ωB97M-V also in C-PCM and a vacuum, 15 runs (5 to 25 atoms): 28 to 1,189 s each on 4 vCPUs (AMD EPYC, Intel Xeon).", "search by a learned potential (OrbMol-v2) plus a model of solvation, 3 runs (12 to 13 atoms): 15 to 217 s each on 16 vCPUs (AMD EPYC).", "relaxation of the lowest candidates by B3LYP-D4 in C-PCM water, in PySCF, 5 runs (5 to 13 atoms): 15 to 147 s each on 4 vCPUs (AMD EPYC, Intel Xeon).", "vibrations by B3LYP-D4 in C-PCM water, in PySCF, 5 runs (5 to 13 atoms): 13 to 287 s each on 4 vCPUs (AMD EPYC, Intel Xeon).", "search by a learned potential (OrbMol-v2) plus a model of solvation, 2 runs (5 atoms): 16 to 72 s each on 4 vCPUs (AMD EPYC)."]}